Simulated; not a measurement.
{"formula": "BaTiF6", "space_group": "R-3m", "property": "quasiparticle band gap", "method": {"name": "G₀W₀ from r²SCAN with the DFT code's correction for the incomplete basis, without phonons or spin–orbit coupling, but for the values that name the coupling", "program": "The DFT code, with the basis correction from", "known_error": "In our tests on 28 compounds of Ti, V or Cr, G₀W₀ from r²SCAN with the basis correction and the self-energy's diagonal alone missed 9 measured band gaps by 0.3 eV on average (by 6% in the median) and by 0.9 at worst, and was too wide in 7 and too narrow in 2. It lay from 0.27 eV below to 2.61 eV above the 19 measured optical gaps, which excitons can lower, and differed from them by 32% in the median. Spin–orbit coupling was included in 24 of those tests. We have no test on halides of early transition metals."}, "notes": ["For the gap with spin–orbit coupling, each band edge is moved as the coupling moves it in r²SCAN.", "Excitons absorb light below this gap: in our calculations on halides by 0.1 eV in a network with a narrow gap, as in PbI₂, and by 0.5 to 2.3 eV where the gap is wide or the complexes are separate, as in NaCl, LiF and Cs₂TiBr₆.", "Coordinates of k are in the reciprocal axes of the conventional cell."], "structure": {"cell": {"a": 7.408, "c": 7.224}, "sites": [["Ba", "3a", 0, 0, 0], ["Ti", "3b", 0, 0, 0.5], ["F", "18h", 0.1163, 0.8837, 0.6562]], "relaxed_in": "r²SCAN", "starting_structure": "a calculated one from the Materials Project"}, "values": {"band_gap_eV": 8.49, "gap_type": "indirect", "valence_top_at": "Γ", "conduction_bottom_at": "zone-boundary point k = (0.5, 0.5, 0)", "least_direct_gap_eV": 8.61, "least_direct_gap_at": "Γ", "numerical_error_eV": 0.25, "quasiparticle_weight_at_valence_top": 0.77, "quasiparticle_weight_at_conduction_bottom": 0.77, "gap_between_the_same_states_in_r²SCAN_eV": 5.05, "gap_between_the_same_states_with_bare_exchange_eV": 20.7, "band_gap_with_spin_orbit_eV": 8.49, "least_direct_gap_with_spin_orbit_eV": 8.61}, "ground_state": {"method": "r²SCAN", "program": "dft", "energy_above_hull_meV_per_atom": 0, "band_gap_eV": 5.05, "magnetic_order": "none"}, "notes_on_the_results": {"notes": ["On 64 k-points, with the screening and the empty bands cut off at 100 eV, G₀W₀'s gap is an unconverged 8.65 eV between the final edge states. Extrapolating the mesh, from 32 and 64 points, changes that by −0.01 eV. The DFT code's own correction for the incomplete basis, taken from two further runs on that finer mesh, one without it and one with it and with the program's own choice of bands and screening cutoff, changes it by −0.16 eV. The numerical error is about ±0.25 eV, mostly from the basis. The basis's share of that error isn't measured for this crystal, but is taken as 40% of the correction, and at least 0.25 eV.", "Leaving out phonons usually makes so wide a gap wider than the real one, but G₀W₀ itself can fall short here, and the two errors then partly cancel: against measured gaps with the phonons' narrowing removed, G₀W₀ from r²SCAN (with an extrapolated basis) was 0.3 eV too narrow in MgO and 0.9 in LiF.", "The compact d levels of Ti converge very slowly with the basis in GW, so where they form a band edge, the gap rests on the DFT code's correction for that basis, and may be off by a few tenths of an eV. Its accuracy isn't established for Ti, where the error may be larger.", "Spin–orbit coupling changes r²SCAN's gap by under 0.02 eV.", "As is usual, this G₀W₀ takes only the self-energy's diagonal, and linearises the quasiparticle equation. The weights Z are from the runs without the basis correction.", "The DFT code gives the quasiparticle levels and their correction for the basis, and our own scripts extrapolate them in k-points and interpolate them onto a denser mesh of k-points."]}, "run_times": {"this_property": ["G₀W₀@r²SCAN quasiparticle energies with their ground state, 2 runs (8 atoms, 292 bands, 100 eV screening cutoff): 12 s (32 k-points) and 21 s (4×4×4 k-mesh) on 4 vCPUs (AMD EPYC).", "r²SCAN single point with band energies (8 atoms, 100 k-points, bands at 9 k-points): 5 s on 4 vCPUs (AMD EPYC).", "G₀W₀@r²SCAN quasiparticle energies without the basis correction, with their ground state (8 atoms, 4×4×4 k-mesh, 292 bands, 100 eV screening cutoff): 75 s on 4 vCPUs (Intel Xeon).", "G₀W₀@r²SCAN quasiparticle energies with the basis correction, with their ground state (8 atoms, 4×4×4 k-mesh, 201 bands, 100 eV screening cutoff): 75 s on 4 vCPUs (Intel Xeon).", "r²SCAN+SOC single point with band energies (8 atoms, 100 k-points, with a search for the band edges over many further k-points): 12 s on 16 vCPUs (AMD EPYC).", "Together these used 16 vCPU-minutes."]}}